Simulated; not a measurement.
{"formula": "Mg3CdTe4", "space_group": "P-4m2", "property": "second-order optical susceptibility", "method": {"name": "r²SCAN perturbation theory to third order, for the electrons at low frequency with the ions held, on the structure from r²SCAN+rVV10", "program": "The DFT code, with our own scripts for the figures over directions", "known_error": "In our tests on 17 crystals with gaps over 1.5 eV in r²SCAN, a main entry was typically 15% from the one measured with infrared light and at worst 3 times it, in NaNO₂, and small entries were far rougher."}, "notes": ["The response has local fields but no excitons, and keeps r²SCAN's own gap, which is about 2.5 eV on its k-mesh, though a mesh can miss the band edges.", "d is half of χ⁽²⁾, in Voigt's notation with x, y and z along a, b and c. Symmetry, and Kleinman's at low frequency, gives the entries that aren't listed, and all change sign in the inverted crystal.", "A powder's d is Kurtz and Perry's root mean square over orientations, which ignores phase matching. The largest d is a size, without its sign.", "Miller's ratio is the powder's d over the cube of the mean linear susceptibility.", "The values leave out spin–orbit coupling.", "The remaining notes are on the crystal's structure and ground state.", "The gap in r²SCAN+rVV10 is typically 20 to 30% too narrow, by our tests.", "With spin–orbit coupling a gap in r²SCAN+rVV10 is usually too narrow, so it needn't be nearer the real one than the gap without."], "caution": "Some of these results are doubtful; see the notes after them.", "structure": {"cell": {"a": 4.57, "c": 12.902}, "sites": [["Mg", "1a", 0, 0, 0], ["Mg", "2f", 0.5, 0.5, 0.2482], ["Cd", "1d", 0, 0, 0.5], ["Te", "2g", 0, 0.5, 0.1242], ["Te", "2g", 0, 0.5, 0.6286]], "relaxed_in": "r²SCAN+rVV10", "starting_structure": "a calculated one, made by putting other elements into a structure from the Materials Project or the Crystallography Open Database and relaxing it with the learned potential PET-OMat"}, "values": {"powder_d_pm_per_V": 15.3, "largest_d_with_pump_and_harmonic_polarised_alike_pm_per_V": 20.9, "light_polarised_for_that_d": "at θ = 55° from z and φ = 0° from x", "d_pm_per_V": {"d31": -18.1}, "refractive_indices_for_light_polarised": {"across c": 2.345, "along c": 2.33}, "miller_ratio_pm_per_V": 0.171}, "ground_state": {"method": "r²SCAN+rVV10", "program": "dft", "energy_above_hull_meV_per_atom": 2, "magnetic_order": "none"}, "notes_on_the_results": {"notes": ["The k-points, the basis and the real-space grids leave an error of up to about 11% of the largest entry of χ⁽²⁾. That is the program's own bound, whose part from the k-points was 2 to 25 times the true error in our tests."]}, "run_times": {"this_property": ["r²SCAN DFPT Raman tensors and χ⁽²⁾ with their ground state (8 atoms, 50 k-points, 256-point k-mesh for the field's response in a reduced basis): 8.0 min on 16 vCPUs (Intel Xeon)."]}}